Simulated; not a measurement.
{"formula": "Mg5SnBr12", "space_group": "C2/m", "property": "orbital make-up of the electronic states", "method": {"name": "r²SCAN+rVV10, with Löwdin's projections of the states", "program": "our DFT code", "known_error": "In our tests on 61 crystals, our DFT code and VASP agreed within 0.05 eV on a centre and 1 point on a share nine times in ten, but another choice of orbitals often changes a share by 10 to 60% of itself, and typically moves a centre by 0.1 eV, or by 0.3 for an early metal's d and 0.7 for a metal's p."}, "notes": ["Our DFT code projects the states on free atoms' orbitals, made orthogonal by Löwdin's method, and our own script averages over energy, so counts and shares are approximate.", "A shell's centre is the mean energy of the middle 80% of its filled states, over all its element's atoms, and its marks are the means around their 10% and 90% points. Its count includes its share of the bonds, so a formally empty shell has one too.", "Energies are from the valence-band top, and states are counted down to −17 eV. A shell may have gaps between its marks, so its centre is a mean and needn't be a level. Weight in a distant band can pull a mark far out, and the centre too.", "The shares of the highest filled and the lowest empty state are means over any states that are degenerate with them. Those within 0.3 eV can differ, since a flatter band nearby can outweigh that state.", "The rest of the states lies in shells that aren't named, such as most elements' outer s, or in no orbital, as between the atoms. Most metals' empty p shells aren't projected on, so their neighbours' counts and shares take in part of that weight.", "These states are calculated without spin–orbit coupling, which would split Br 4p and Sn 5p.", "The remaining notes are on the crystal's structure and ground state.", "The gap of a halide in r²SCAN+rVV10 is typically 25 to 35% too narrow, by our tests."], "values": {"filled_shells": {"Sn 5s": {"electrons_per_atom": 2.0, "centre_eV": -4.89, "lower_mark_eV": -7.4, "upper_mark_eV": -0.1}, "Sn 5p": {"electrons_per_atom": 1.5, "centre_eV": null, "lower_mark_eV": null, "upper_mark_eV": -2.4}, "Br 4p": {"electrons_per_atom": 5.6, "centre_eV": -2.72, "lower_mark_eV": -4.3, "upper_mark_eV": -1.7}}, "shares_within_0.3_eV_of_the_valence_band_top_percent": {"Br 4p": 68, "Sn 5s": 29, "the rest": 2}, "shares_within_0.3_eV_of_the_conduction_band_bottom_percent": {"Sn 5p": 71, "Br 4p": 16, "the rest": 13}, "shares_of_the_highest_filled_state_percent": {"Br 4p": 71, "Sn 5s": 28, "the rest": 2}, "shares_of_the_lowest_empty_state_percent": {"Sn 5p": 70, "Br 4p": 14, "the rest": 16}}, "structure": {"cell": {"a": 6.782, "b": 11.747, "c": 12.746, "beta": 100.22}, "sites": [["Mg", "2a", 0, 0, 0], ["Mg", "4g", 0, 0.3336, 0], ["Mg", "4h", 0, 0.1667, 0.5], ["Sn", "2d", 0, 0.5, 0.5], ["Br", "4i", 0.1761, 0, 0.6256], ["Br", "4i", 0.3732, 0, 0.1182], ["Br", "8j", 0.1281, 0.1664, 0.8836], ["Br", "8j", 0.2248, 0.3171, 0.6256]], "relaxed_in": "r²SCAN+rVV10", "starting_structure": "a calculated one from the Alexandria database"}, "ground_state": {"method": "r²SCAN+rVV10", "program": "our DFT code", "energy_above_hull_meV_per_atom": 22, "magnetic_order": "none"}, "notes_on_the_results": {"notes": ["Part of Sn 5p lies far down, among the s bands, which pull its lower mark down to −14.9 eV, and can pull its centre too, which comes out at −4.79 eV, so neither is given as a value."]}, "run_times": {"this_property": ["Our DFT code, r²SCAN+rVV10 single point with density of states (18 atoms, 75 k-points, 500-point k-mesh for the density of states): 26 s on 16 vCPUs (AMD EPYC)."]}}